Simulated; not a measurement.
{"reaction": "TaF5(OMe2) → TaF5 + Me2O", "what": "Loss of OMe2 from (dimethyl ether)pentafluorotantalum as a neutral molecule, in the gas", "ligands": {"OMe2": "dimethyl ether"}, "about": "Each species is calculated as one uncharged molecule in vacuum, in its lowest form found, whatever its form in a real solid, liquid or vapour. Molecules are chosen to fill series, and some have never been made.", "series": ["Loss of L from TaF5L as a neutral molecule, in the gas"], "method": {"program": "The DFT code, in Gaussian basis sets, with all electrons and scalar relativity (X2C).", "structures": "Shapes, conformers and spins were searched with the learned potential OrbMol-v2. The lowest few of each spin were then relaxed in PBE0-D3(BJ), which also gave the harmonic vibrations. That used x2c-TZVPPall on C and H, and the energies' basis on other atoms.", "energies": "Single points on those structures, each with a search for lower electronic states, in x2c-TZVPPall (quadruple zeta from K on) with added diffuse functions, and with no counterpoise correction. Open shells are unrestricted, and so is a singlet where that lowers it. Each species has the spin that is lowest in ωB97M-V, which is the main method. ωB97M(2) is a double hybrid.", "CCSD(T)": "On restricted Hartree–Fock orbitals, in x2c-TZVPPall, plus MP2's change on going to x2c-QZVPPall with added diffuse functions. Hf to Hg instead have cc-pwCVTZ-PP and cc-pwCVQZ-PP, with core potentials. The valence is correlated, with any shells just under it, and the rest is frozen. It isn't extrapolated to a complete basis.", "thermal_terms": "An ideal gas at 1 bar, of rigid rotors with PBE0-D3(BJ)'s unscaled harmonic vibrations. The entropy of modes under about 100 cm⁻¹ is damped by Grimme's formula. Only one conformer counts, so entropies and free energies of floppy molecules are rough. All the methods share these terms, and the spin–orbit shift.", "charges_and_bond_orders": "Intrinsic charges and spin populations come from the DFT code's own form of intrinsic atomic orbitals, and bond orders are Wiberg–Mayer indices in similar orbitals.", "spin_orbit_coupling": "Its shift is that of self-consistent two-component PBE0, in a triple-zeta basis with spin–orbit core potentials on heavy atoms. A light degenerate radical has its first-order lowering instead, and a free F, Cl or Br atom has its hydride's shift plus that lowering (an atom's from the DFT code's built-in PBE atom)."}, "check_against_measurements": "This reaction counts as unchecked, as the check had too few cases like it. On 25 measured binding enthalpies of neutral ligands (mostly CO on transition metals, and amines and ethers on group 13), ωB97M-V is off by a mean of 13 kJ/mol (12%), and misses the marks that were set beforehand.", "check_of_the_search": "Of 139 random reactions that were searched again, with 2.5 times the effort and other random starts, 0 of 263 species and 2 of 32 saddles came out over 4 kJ/mol lower. The largest fall in a barrier was 41 kJ/mol (13%). The reaction enthalpies moved by a mean of 0.1 kJ/mol (0.04%). That leaves out 1 whose repeat hadn't ended.", "products_less_reactants": {"enthalpy_at_298_K_kJ_per_mol": {"ωB97M-V": 109.1, "PBE0-D3(BJ)": 94.6, "r²SCAN-D4": 101.1, "ωB97M(2)": 112.2, "CCSD(T)": 113.9}, "agreement": "The 5 values agree on its sign. They span 19 kJ/mol, or 18% of ωB97M-V's.", "its_parts_kJ_per_mol": {"ωB97M-V electronic energy": 117.2, "spin–orbit shift": -0.6, "PBE0-D3(BJ) zero-point energy": -7.1, "heating to 298 K": -0.4}, "PBE0-D3(BJ)_entropy_at_298_K_J_per_mol_K": 151, "ωB97M-V_Gibbs_energy_at_1_bar_kJ_per_mol": {"298 K": 64, "500 K": 33, "700 K": 2}, "D3(BJ)_dispersion's_part_of_PBE0's_value_kJ_per_mol": 13.3}, "the_broken_bond_in_PBE0-D3(BJ)": {"ligand": "OMe2", "distances_Å": {"Ta–O": 2.236}, "bond_order": 0.31, "relaxed_force_constant_N_per_m": 104, "ligand's_intrinsic_charge_e": 0.19, "ligand's_Bader_charge_e": 0.1, "electronic_energy_to_part_the_unrelaxed_fragments_kJ_per_mol": 146, "their_relaxation_afterwards_kJ_per_mol": {"the rest": -39, "the ligand": -5}}, "ceilings_on_the_rate": {"method": "A rough ceiling, as no path was searched: the equilibrium constant, times the rate at which the two products would rejoin if every collision of hard spheres 5 Å across did so, and at most kT/h. A barrier to rejoining, a change of spin or the need to line up makes the real rate lower, perhaps by powers of ten. It's the forward rate alone, in the high-pressure limit, so a small molecule at a reactor's pressure can be far slower, and a surface far faster. The rates aren't checked against measurements, and an error of 10 kJ/mol changes one 8-fold at 300 °C. The methods share their entropies, whose error can be tenfold too, and isn't in the spread.", "200 °C": {"log10_of_the_rate_per_s": {"ωB97M-V": 5.7, "PBE0-D3(BJ)": 7.3, "r²SCAN-D4": 6.6, "ωB97M(2)": 5.4, "CCSD(T)": 5.2}, "spread_across_methods_in_powers_of_ten": 2.1, "in_ωB97M-V": {"set_by": "the products' parting", "ΔH_kJ_per_mol": 106, "log10_of_the_prefactor_of_exp(−ΔH/RT)_per_s": 17.4}}, "300 °C": {"log10_of_the_rate_per_s": {"ωB97M-V": 7.8, "PBE0-D3(BJ)": 9.1, "r²SCAN-D4": 8.5, "ωB97M(2)": 7.5, "CCSD(T)": 7.3}, "spread_across_methods_in_powers_of_ten": 1.8, "in_ωB97M-V": {"set_by": "the products' parting", "ΔH_kJ_per_mol": 105, "log10_of_the_prefactor_of_exp(−ΔH/RT)_per_s": 17.3}}, "400 °C": {"log10_of_the_rate_per_s": {"ωB97M-V": 9.2, "PBE0-D3(BJ)": 10.3, "r²SCAN-D4": 9.8, "ωB97M(2)": 9.0, "CCSD(T)": 8.8}, "spread_across_methods_in_powers_of_ten": 1.5, "in_ωB97M-V": {"set_by": "the products' parting", "ΔH_kJ_per_mol": 103, "log10_of_the_prefactor_of_exp(−ΔH/RT)_per_s": 17.2}}}, "species": [{"species": "TaF5(OMe2)", "name": "(dimethyl ether)pentafluorotantalum", "formula": "C2H6F5OTa", "spin": "singlet", "starts_relaxed": {"by the learned potential": 40, "by DFT, until clearly higher": 1}, "in_PBE0-D3(BJ)": {"bonds_to_the_centre": [{"ligand": "F", "count": 4, "distances_Å": {"Ta–F": 1.88}, "bond_order": 0.78, "relaxed_force_constant_N_per_m": 419, "ligand's_intrinsic_charge_e": -0.49}, {"ligand": "F", "count": 1, "distances_Å": {"Ta–F": 1.842}, "bond_order": 0.87, "relaxed_force_constant_N_per_m": 499, "ligand's_intrinsic_charge_e": -0.43}, {"ligand": "OMe2", "count": 1, "distances_Å": {"Ta–O": 2.236}, "bond_order": 0.31, "relaxed_force_constant_N_per_m": 104, "ligand's_intrinsic_charge_e": 0.19}], "angles_degrees": {"F–Ta–F": [88, 90, 98, 163], "F–Ta–O": [81, 82, 179]}, "centre's_charge_e": {"intrinsic": 2.21, "Bader": 3.28}, "dipole_moment_D": 5.11, "highest_filled_level_eV": -9.54, "orbital_gap_eV": 7.92, "zero_point_energy_kJ_per_mol": 246.2, "entropy_at_298_K_J_per_mol_K": 463, "strongest_harmonic_infrared_bands_[cm⁻¹,km/mol]": [[641, 476], [685, 102], [718, 94], [943, 92], [1107, 86]], "atoms_Å": "Ta 0.000 0.000 0.000; F 0.627 -1.593 -0.775; F -0.884 1.636 0.296; F 1.277 0.933 -1.022; F -1.564 -0.880 0.559; F 0.937 -0.085 1.584; C -2.439 0.678 -1.984; O -1.145 0.080 -1.919; C -0.476 0.049 -3.180; H -3.025 0.162 -2.746; H -2.347 1.738 -2.226; H -2.905 0.556 -1.011; H 0.439 -0.520 -3.051; H -0.243 1.065 -3.502; H -1.123 -0.444 -3.907"}}, {"species": "TaF5", "name": "tantalum pentafluoride", "formula": "F5Ta", "spin": "singlet", "starts_relaxed": {"by the learned potential": 16, "by DFT, until clearly higher": 3}, "in_PBE0-D3(BJ)": {"bonds_to_the_centre": [{"ligand": "F", "count": 2, "distances_Å": {"Ta–F": 1.873}, "bond_order": 0.8, "relaxed_force_constant_N_per_m": 454, "ligand's_intrinsic_charge_e": -0.48}, {"ligand": "F", "count": 3, "distances_Å": {"Ta–F": 1.839}, "bond_order": 0.87, "relaxed_force_constant_N_per_m": 495, "ligand's_intrinsic_charge_e": -0.44}], "angles_degrees": {"F–Ta–F": [90, 120, 180]}, "centre's_charge_e": {"intrinsic": 2.27, "Bader": 3.25}, "dipole_moment_D": 0.01, "highest_filled_level_eV": -12.26, "orbital_gap_eV": 9.85, "zero_point_energy_kJ_per_mol": 29.5, "entropy_at_298_K_J_per_mol_K": 350, "strongest_harmonic_infrared_bands_[cm⁻¹,km/mol]": [[105, 9], [208, 47], [241, 27], [664, 292], [715, 344]], "atoms_Å": "Ta 0.000 0.000 0.000; F 1.099 0.159 1.508; F -1.099 -0.156 -1.509; F -0.525 1.751 0.200; F -0.945 -1.343 0.828; F 1.469 -0.407 -1.029"}}, {"species": "Me2O", "name": "dimethyl ether", "formula": "C2H6O", "smiles": "COC", "spin": "singlet"}], "run_times": ["search over shapes, conformers and spins, with the learned potential OrbMol-v2, 3 runs (6 to 15 atoms): 13 to 114 s each on 4 vCPUs (AMD EPYC).", "PBE0-D3(BJ) relaxations and vibrations, in the DFT code (15 atoms): 348 s on 8 vCPUs (AMD EPYC).", "single points in four functionals, with PBE0's charges and bond orders, in the DFT code (15 atoms): 142 s on 8 vCPUs (AMD EPYC).", "PBE0-D3(BJ) relaxations and vibrations, in the DFT code, 2 runs (6 to 9 atoms): 11 to 264 s each on 4 vCPUs (AMD EPYC).", "single points in four functionals, with PBE0's charges and bond orders, in the DFT code, 2 runs (6 to 9 atoms): 22 to 43 s each on 4 vCPUs (AMD EPYC).", "PBE0 single points without and with spin–orbit coupling, in the DFT code (15 atoms): 19 s on 8 vCPUs (AMD EPYC).", "CCSD(T) in a triple-zeta basis, and MP2 in a quadruple-zeta one, in the DFT code, 2 runs (6 to 15 atoms): 29 to 671 s each on 16 vCPUs (AMD EPYC).", "PBE0 single points without and with spin–orbit coupling, in the DFT code, 2 runs (6 to 9 atoms): 4 s each on 4 vCPUs (AMD EPYC).", "CCSD(T) in a triple-zeta basis, and MP2 in a quadruple-zeta one, in the DFT code (9 atoms): 9 s on 8 vCPUs (AMD EPYC).", "PBE0-D3(BJ) single points of the two unrelaxed fragments, in the DFT code (6 atoms): 14 s on 4 vCPUs (AMD EPYC)."]}